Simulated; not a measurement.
{"formula": "LaNiZn4", "space_group": "P-6m2", "property": "plasma frequency and Fermi velocity", "method": {"name": "r²SCAN", "program": "The DFT code and BoltzTraP2 26.3.1", "known_error": "In our tests on 28 metals, its plasma frequencies missed the measured ones by 13% in the median and were mostly too high, most of all in the magnets Fe and FeSn, at 1.7 and 2.6 times the measured."}, "notes": ["BoltzTraP2 interpolated the bands from 432 irreducible k-points. The sums over the Fermi surface are at 300 K, without spin–orbit coupling. The plasma frequency is Drude's, unscreened. All electrons are taken to have one mean free path λ, which isn't calculated. Correlations that make electrons heavier are left out."], "structure": {"cell": {"a": 5.288, "c": 4.197}, "sites": [["La", "1a", 0, 0, 0], ["Ni", "1c", "1/3", "2/3", 0], ["Zn", "1e", "2/3", "1/3", 0], ["Zn", "3k", 0.4955, 0.5045, 0.5]], "relaxed_in": "r²SCAN", "starting_structure": "a calculated one from the Materials Project"}, "values": {"plasma_frequency_eV": 4.68, "rms_fermi_velocity_1e5_m_per_s": 5.22, "resistivity_times_mean_free_path_1e-16_ohm_m2": 12.4, "lowest_plasma_frequency_eV": 4.42, "highest_plasma_frequency_eV": 5.17, "resistivity_times_mean_free_path_along_best_axis_1e-16_ohm_m2": 10.6, "resistivity_times_mean_free_path_along_worst_axis_1e-16_ohm_m2": 13.5}, "ground_state": {"method": "r²SCAN", "program": "dft", "energy_above_hull_meV_per_atom": 13, "magnetic_order": "none"}, "notes_on_the_results": {"notes": ["The plasma frequency is 4.42 eV in the ab plane and 5.17 along c, with a root mean square of 4.68. On their own k-mesh, these sums have 0.52 states per eV and atom at the Fermi level.", "The resistivity times λ is 13.5 × 10⁻¹⁶ Ω m² in the ab plane and 10.6 along c, with a harmonic mean of 12.4."]}, "run_times": {"this_property": ["r²SCAN single point with band energies, 4 runs (6 atoms, 640 k-points): from 17 s (bands at 72 k-points) to 35 s (bands at 320 k-points) on 4 vCPUs (AMD EPYC), summing to 1.7 min.", "r²SCAN single point with band energies (6 atoms, 640 k-points, bands at 432 k-points): 12 s on 16 vCPUs (AMD EPYC).", "BoltzTraP2, band interpolation and Boltzmann transport, 3 runs (6 atoms, 5 bands): from 6 s (432 irreducible k-points) to 7 s (180 irreducible k-points) on 4 vCPUs (AMD EPYC), summing to 20 s.", "Together these used 11 vCPU-minutes."]}}